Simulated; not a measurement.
{"formula": "Ag7In2Ga2", "space_group": "C2/m", "property": "plasma frequency and Fermi velocity", "method": {"name": "r²SCAN", "program": "The DFT code and BoltzTraP2 26.3.1", "known_error": "In our tests on 28 metals, its plasma frequencies missed the measured ones by 13% in the median and were mostly too high, most of all in the magnets Fe and FeSn, at 1.7 and 2.6 times the measured."}, "notes": ["BoltzTraP2 interpolated the bands from 6188 irreducible k-points. The sums over the Fermi surface are at 300 K, without spin–orbit coupling. The plasma frequency is Drude's, unscreened. All electrons are taken to have one mean free path λ, which isn't calculated. Correlations that make electrons heavier are left out."], "values": {"plasma_frequency_eV": 5.65, "rms_fermi_velocity_1e5_m_per_s": 8.73, "resistivity_times_mean_free_path_1e-16_ohm_m2": 14.3, "lowest_plasma_frequency_eV": 5.25, "highest_plasma_frequency_eV": 5.96, "resistivity_times_mean_free_path_along_best_axis_1e-16_ohm_m2": 13.1, "resistivity_times_mean_free_path_along_worst_axis_1e-16_ohm_m2": 16.2}, "structure": {"cell": {"a": 5.627, "b": 9.706, "c": 7.593, "beta": 94.95}, "sites": [["Ag", "2a", 0, 0, 0], ["Ag", "4i", 0.4722, 0, 0.1826], ["Ag", "8j", 0.1983, 0.2459, 0.1762], ["In", "4h", 0, 0.3298, 0.5], ["Ga", "4i", 0.05, 0, 0.6647]], "relaxed_in": "r²SCAN", "starting_structure": "a calculated one from the Alexandria database"}, "ground_state": {"method": "r²SCAN", "program": "dft", "energy_above_hull_meV_per_atom": 65, "magnetic_order": "none"}, "notes_on_the_results": {"notes": ["The plasma frequency is 5.96 eV at 18° from [101], 5.73 along b and 5.25 along [10−1], with a root mean square of 5.65. On their own k-mesh, these sums have 0.30 states per eV and atom at the Fermi level.", "The resistivity times λ is 13.1 × 10⁻¹⁶ Ω m² at 22° from [101], 14.1 along b and 16.2 at 5° from [10−1], with a harmonic mean of 14.3."]}, "run_times": {"this_property": ["r²SCAN single point with band energies, 17 runs (11 atoms, 245 k-points): from 14 s (bands at 320 k-points) to 54 s (bands at 884 k-points) on 16 vCPUs, summing to 8.0 min.", "BoltzTraP2, band interpolation and Boltzmann transport, 4 runs (11 atoms, 7 bands): from 24 s (296 irreducible k-points) to 58 s (2,220 irreducible k-points) on 4 vCPUs (AMD EPYC), summing to 2.2 min.", "BoltzTraP2, band interpolation and Boltzmann transport (11 atoms, 7 bands, 6,188 irreducible k-points): 95 s on 32 vCPUs (AMD EPYC).", "Together these used 3.1 vCPU-hours."]}}